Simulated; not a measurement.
{"formula": "TiSnGeO6", "space_group": "P-31c", "property": "electronic permittivity and Born charges", "method": {"name": "HSE06 perturbation theory, with the ions held, on the structure from r²SCAN", "program": "dft", "known_error": "In our tests of HSE06 on 19 crystals without moments, the electronic permittivity was typically 2% from the measured one, and at worst 35% too low."}, "notes": ["The indices and the reflectance, at normal incidence, hold well below the gap and above the vibrations, and the polarisability is by Clausius and Mossotti's relation. A single permittivity is a mean over directions, and the single index and the reflectance follow from the mean electronic permittivity. The principal indices are listed lowest first, and the birefringence is their spread.", "Tensors have x along a and y in the plane of a and b, and a Born tensor is that of the atom at its site's listed position, with a row for each direction of the field.", "The structure's stability wasn't tested in HSE06.", "The values leave out spin–orbit coupling.", "The remaining notes are on the crystal's structure and ground state.", "The gap in r²SCAN is typically 20 to 30% too narrow, by our tests."], "structure": {"cell": {"a": 4.95, "c": 8.871}, "sites": [["Ti", "2c", "1/3", "2/3", 0.25], ["Sn", "2b", 0, 0, 0], ["Ge", "2d", "2/3", "1/3", 0.25], ["O", "12i", 0.0093, 0.3528, 0.6331]], "relaxed_in": "r²SCAN", "starting_structure": "a calculated one from the Alexandria database"}, "values": {"electronic_permittivity": 4.56, "refractive_index": 2.13, "principal_refractive_indices": [2.038, 2.181, 2.181], "birefringence": 0.143, "reflectance_below_the_gap": 0.131, "electronic_polarisability_Å3_per_formula_unit": 12.2, "electronic_permittivity_tensor": [[4.76, 0, 0], [0, 4.76, 0], [0, 0, 4.15]], "born_charges_e": [{"site": "Ti", "mean": 5.48, "tensor": [[6.04, 0, 0], [0, 6.04, 0], [0, 0, 4.37]]}, {"site": "Sn", "mean": 4.92, "tensor": [[4.64, 0.44, 0], [-0.44, 4.64, 0], [0, 0, 5.47]]}, {"site": "Ge", "mean": 4.11, "tensor": [[4.67, 0, 0], [0, 4.67, 0], [0, 0, 2.98]]}, {"site": "O", "mean": -2.42, "tensor": [[-2.95, -0.12, 0.7], [-0.08, -2.16, -0.61], [0.72, -0.63, -2.14]]}]}, "ground_state": {"method": "r²SCAN", "program": "dft", "energy_above_hull_meV_per_atom": 63, "magnetic_order": "none"}, "run_times": {"this_property": ["HSE06 single point (18 atoms, 18 k-points): 14 s on 16 vCPUs (Intel Xeon).", "HSE06 DFPT permittivity and Born charges with their ground state (18 atoms, 18 k-points, further k-points of its own for the field's response): 42 s on 16 vCPUs (Intel Xeon).", "Together these used 15 vCPU-minutes."]}}